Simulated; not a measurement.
{"film": "amorphous In–Ga–Zn oxide (In:Ga:Zn = 3:1:2)", "defect": "one added H", "method": "Plane-wave PAW DFT in VASP 6.6.1, with the potentials In_d, Ga_d_GW, Zn, O and H, at 450 eV, in a periodic amorphous cell of about 72 metal atoms, made self-consistent at the one k-point (¼, ¼, ¼). Each run begins with a rough one in PBEsol, which in a charged cell gives a BRMIX warning, as it starts from neutral atoms. Every run is a single point at a structure that r²SCAN relaxed in our DFT code, in a cell that a learned potential had quenched. A defect's structure is a minimum from a search about one site. It needn't be the lowest there, nor its charge the stable one. The cell has one defect for about 100 O, and a uniform background cancels any charge. Its O are matched to the perfect film's by the least movement, which also names any vacant site, and a distance from the defect is from the nearest of that site and its H. r²SCAN and LAK are meta-GGAs, and HSE06 is a screened hybrid. A quadrupole coupling, as NMR sees it, is C_Q = eQV_zz/h, where V_zz is the largest principal value in size of the electric field gradient at the nucleus, with the atoms at rest and no spin. η is that tensor's asymmetry, from 0 to 1, and near 1 the sign of C_Q means little. Q is 2.85783 for ²H, −25.58 for ¹⁷O, 772 for ¹¹⁵In, 107 for ⁷¹Ga and 122 for ⁶⁷Zn, in mb (Pyykkö, Mol. Phys. 116, 1328, 2018), the last good to 8%. The cores are frozen, so their polarisation is left out. The atoms described are any H, any hydroxyl's O, the nearest metal to any H on metal and, where electrons are trapped, the nearby metal or pair of metals whose spheres gain most s electrons in r²SCAN. Beside an H, those must also match the metals that hold the electrons in our DFT code. If that leaves no O or no metal, the most changed one is added, which is that within 4 Å whose 1s level the defect moves most, up or down. In, Ga and Zn count as bonded to O within 2.65, 2.35 and 2.5 Å, and to H within 2.45, 2.2 and 2.25, and H to O within 1.3.", "film's_making": "The film is modelled by 7 cubic, periodic and stoichiometric cells of 168 atoms, with no surface and no hydrogen of their own. A learned potential cooled each from a melt, at 10 K/ps from 1,900 to 700 K, at no pressure. 1 more of this film's cells was dropped for beginning to crystallise. r²SCAN relaxed the cells to zero pressure, though a cube keeps a shear stress of about 1 GPa, and aged them: it put a vacancy (neutral, and +2) or a proton at each O, or a hydride beside each metal atom, relaxed, undid that and relaxed again, and kept any form that was over 0.04 eV lower with no O–O or metal–metal bond. A wider search can still find lower ones. A sputtered or ALD film isn't made so, and its structure may differ.", "known_errors": "Against PySCF's r²SCAN with all electrons in 11 small molecules, the gradients at In, Ga and Zn were on average 10 to 12% too small with the usual potentials, and 2 to 4% with semicore ones, which free the next s and p shells. With either they were about 4% too small at O, and 3% too large at H. In four cells of amorphous InGaZnO₄, semicore potentials raised In's by 10%, Ga's by 9% and Zn's by 4%. No value here is corrected for that. In five defects' cells with the usual potentials, a cutoff of 600 eV or four k-points moved an element's in r²SCAN by under 1% on average. No larger cell was tried, and no second code has repeated a film.", "lab_check": "Against seven measured couplings of Zn, Ga and O in crystalline oxides and hydroxides, r²SCAN's median miss was 20%, which misses our bar of 15%, LAK's 20% and HSE06's 18%. r²SCAN's were 20 to 26% too small at three Ga, 43% at the one Zn, and up to 17% too large at three O. With semicore potentials, which we tried afterwards, its median miss was 18%. We found none at In or H, or in a film.", "series": "Quadrupole couplings: added H atoms in amorphous In–Ga–Zn oxide (In:Ga:Zn = 3:1:2)", "cell": {"name": "cell 1, site 154", "atoms_with_no_defect": "In36 Ga12 Zn24 O96", "side_Å": 12.97, "film's_density_g/cm³": 6.19}, "charge": "+1", "hydrogen_is": "a hydroxyl", "atoms_within_4_Å_of_the_defect_or_described_below,_by_their_numbers_in_this_cell,_xyz_in_Å": "H 168: 0.00 0.00 0.00; O 105: 0.67 -0.14 -0.79; O 109: -0.94 0.40 1.03; Zn 68: 2.31 -0.04 0.26; Zn 50: -2.33 0.16 -0.33; In 24: -0.16 2.37 0.96; In 4: 0.10 -1.97 -1.72; O 166: -0.74 2.44 -1.03; O 128: 1.90 1.69 1.06; O 158: -1.89 -1.78 -0.94; In 7: 0.35 1.43 -2.44; Zn 59: -1.38 -0.61 2.59; O 83: 0.06 -3.08 0.41; Ga 43: -1.83 -2.91 0.52; O 133: 0.32 -0.44 -3.44; O 154: 2.84 -1.61 1.28; Zn 52: 1.21 -2.70 2.01; O 106: 2.23 2.21 -1.95; O 161: 0.07 -1.77 3.38; O 73: -3.22 0.61 -2.01; O 112: 1.98 -2.89 -1.69; Ga 45: 2.56 2.94 -0.24; O 89: 3.89 0.22 -0.89", "nuclei": [{"nucleus": "²H of atom 168", "is": "a hydroxyl's H", "neighbours_(and_how_many_O_each_metal_has)": "nearest O at 1.046 and 1.45 Å; its O has Zn at 1.94 Å (4 O), In at 2.13 Å (6 O), In at 2.31 Å (5 O)", "C_Q_MHz": {"r²SCAN": 0.105, "LAK": 0.099, "HSE06": 0.104}, "η": {"r²SCAN": 0.07, "LAK": 0.08, "HSE06": 0.07}}, {"nucleus": "¹⁷O of atom 105", "is": "a hydroxyl's O", "neighbours_(and_how_many_O_each_metal_has)": "Zn at 1.94 Å (4 O), In at 2.13 Å (6 O), In at 2.31 Å (5 O); H at 1.046 Å", "from_the_defect_Å": 1.05, "in_the_perfect_film": "Zn at 1.89 Å (4 O), In at 2.06 Å (6 O), In at 2.11 Å (5 O)", "moved_from_there_Å": 0.43, "in_the_perfect_film_in_r²SCAN": {"C_Q_MHz": 3.38, "η": 0.33}, "C_Q_MHz": {"r²SCAN": -2.44, "LAK": -2.82, "HSE06": -2.39}, "η": {"r²SCAN": 0.62, "LAK": 0.5, "HSE06": 0.62}}, {"nucleus": "⁶⁷Zn of atom 50", "is": "the most changed metal within 4 Å", "neighbours": "O at 1.96, 1.96, 1.98 and 2.08 Å; nearest metal In at 2.88 Å", "from_the_defect_Å": 2.36, "in_the_perfect_film": "O at 1.95, 1.98, 1.99 and 2.08 Å; nearest metal In at 3.03 Å", "moved_from_there_Å": 0.74, "in_the_perfect_film_in_r²SCAN": {"C_Q_MHz": -17.7, "η": 0.56}, "C_Q_MHz": {"r²SCAN": -19.9, "LAK": -20.3, "HSE06": -21.0}, "η": {"r²SCAN": 0.69, "LAK": 0.68, "HSE06": 0.67}}], "other_atoms_within_4_Å": {"columns": "the atom (and its neighbours), its distance from the defect in Å, C_Q in MHz in the perfect film in r²SCAN, the same here in r²SCAN, LAK and HSE06, and η here in r²SCAN", "rows": ["O 109 (InZn2, was InZn3) 1.45 0.46 3.09 2.78 3.25 0.12", "Zn 68 (4 O) 2.32 17.9 -12.4 -12.6 -12.9 0.48", "In 24 (5 O) 2.57 -270 -249 -246 -264 0.20", "In 4 (6 O) 2.62 261 238 238 249 0.35", "O 166 (In2Zn, was In2Zn2) 2.75 -1.07 4.19 3.85 4.43 0.55", "O 128 (InGaZn2) 2.76 -3.09 -2.78 -2.77 -2.81 0.86", "O 158 (InGaZn2, was InGaZn) 2.76 2.80 -2.37 -2.35 -2.43 0.61", "In 7 (5 O) 2.85 -220 208 205 219 0.57", "Zn 59 (4 O) 3.00 29.2 28.1 28.6 28.5 0.12", "O 83 (In2GaZn) 3.11 3.54 3.29 3.10 3.40 0.61", "Ga 43 (4 O) 3.48 -16.3 17.4 17.3 18.0 0.66", "O 133 (In4) 3.48 2.96 2.43 2.26 2.54 0.29", "O 154 (InGaZn2) 3.51 2.91 -2.41 -2.36 -2.52 0.53", "Zn 52 (4 O) 3.58 -13.6 -14.4 -14.6 -15.1 0.48", "O 106 (InGa2) 3.69 5.40 5.22 4.84 5.41 0.25", "O 161 (In2Zn2) 3.82 1.71 -1.21 -1.15 -1.22 0.28", "O 73 (In2Zn, was In3) 3.84 4.75 4.42 4.08 4.72 0.75", "O 112 (In3Zn) 3.89 -1.84 -2.04 -1.86 -2.26 0.21", "Ga 45 (4 O) 3.91 -16.9 -19.2 -19.2 -20.1 0.75", "O 89 (Ga2Zn, was InGa2) 4.00 6.12 4.19 3.92 4.36 0.65"]}, "run_times": ["r²SCAN ground state, with core levels and field gradients, in VASP, 2 runs (168 to 169 atoms): 529 to 979 s each on 16 vCPUs (AMD EPYC, Intel Xeon).", "LAK ground state, with core levels and field gradients, in VASP (169 atoms): 777 s on 16 vCPUs (AMD EPYC).", "HSE06 ground state, with core levels and field gradients, in VASP (169 atoms): 4,055 s on 16 vCPUs (AMD EPYC)."]}